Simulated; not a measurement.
{"formula": "Hf2Ru5B4", "space_group": "Pbam", "property": "electric field gradients and quadrupole couplings", "method": {"name": "r²SCAN", "program": "dft", "known_error": "In our tests on 74 crystals, 83 quadrupole couplings of various elements lay typically 10% from the measured ones, and within 25% four times in five, though small ones can be far off."}, "notes": ["The gradients are for atoms at rest. Vzz is the tensor's principal value of largest size. A coupling is the size of eQVzz/h, for the isotope's tabulated quadrupole moment Q (Stone, IAEA, INDC(NDS)-0833, 2021). A site's number counts its element's sites in the structure's order.", "Spin–orbit coupling is left out, which can move the gradients at and beside Hf. In our tests it moved some heavy elements' by next to nothing, and Bi's in Bi₂Se₃ by over half."], "caution": "Some of these results are doubtful; see the notes after them.", "values": {"sites": {"Hf": {"Vzz_1e21_V_per_m2": 15.2, "asymmetry": 0.21, "isotope": "177Hf", "quadrupole_coupling_size_MHz": 1238, "highest_NQR_line_MHz": 264}, "Ru1": {"Vzz_1e21_V_per_m2": -7.3, "asymmetry": 0.5, "isotope": "101Ru", "quadrupole_coupling_size_MHz": 81.2, "highest_NQR_line_MHz": 23.3}, "Ru2": {"Vzz_1e21_V_per_m2": -6.4, "asymmetry": 0.83, "isotope": "101Ru", "quadrupole_coupling_size_MHz": 71.2, "highest_NQR_line_MHz": 19.4}, "Ru3": {"Vzz_1e21_V_per_m2": 5.0, "asymmetry": 0.71, "isotope": "101Ru", "quadrupole_coupling_size_MHz": 55.6, "highest_NQR_line_MHz": 15.4}, "B1": {"Vzz_1e21_V_per_m2": -0.79, "asymmetry": 0.28, "Vzz_axis": "towards a neighbouring B", "isotope": "11B", "quadrupole_coupling_size_MHz": 0.772, "highest_NQR_line_MHz": 0.391}, "B2": {"Vzz_1e21_V_per_m2": 0.2, "asymmetry": 0.44, "Vzz_axis": "at 66° to its shortest bond (to Ru)", "isotope": "11B", "quadrupole_coupling_size_MHz": 0.2, "highest_NQR_line_MHz": 0.103}}}, "structure": {"cell": {"a": 8.819, "b": 9.812, "c": 2.996}, "sites": [["Hf", "4g", 0.1666, 0.1815, 0], ["Ru", "2b", 0, 0, 0.5], ["Ru", "4h", 0.0851, 0.7326, 0.5], ["Ru", "4h", 0.1814, 0.4436, 0.5], ["B", "4g", 0.0305, 0.5834, 0], ["B", "4g", 0.1433, 0.8978, 0]], "relaxed_in": "r²SCAN", "starting_structure": "a guess, made by putting other elements into another crystal's structure, and relaxing or resizing it with learned potentials"}, "ground_state": {"method": "r²SCAN", "program": "dft", "energy_above_hull_meV_per_atom": 0, "magnetic_order": "none"}, "notes_on_the_results": {"notes": ["By Löwdin's projections, B1's p orbital along the axis of Vzz holds 0.90 electrons, and the two across it 0.84 each on average; B2's p orbital along the axis of Vzz holds 0.87 electrons, and the two across it 0.86 each on average. These counts move charge from anions to cations, so they compare only between sites with like neighbours, and to about 0.03 electron. In our tests an imbalance of under 0.2 electron followed the gradient poorly.", "At Hf, Ru1, Ru2 and Ru3, a coarser mesh of k-points may change the gradient by up to a quarter, or by 0.04 × 10²¹ V/m² where it is small.", "Where the asymmetry is near 1, Vzz's sign and axis say little."]}, "run_times": {"this_property": ["r²SCAN single point with electric field gradients, 2 runs (22 atoms): 17 s (352 k-points) and 21 s (750 k-points) on 16 vCPUs (AMD EPYC).", "r²SCAN single point (22 atoms, 352 k-points): 22 s on 16 vCPUs (AMD EPYC).", "Together these used 16 vCPU-minutes."]}}